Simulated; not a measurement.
{"formula": "GaSiSe3", "space_group": "P-31m", "property": "electric field gradients and quadrupole couplings", "method": {"name": "r²SCAN+rVV10", "program": "dft", "known_error": "In our tests on 74 crystals, 83 quadrupole couplings of various elements lay typically 10% from the measured ones, and within 25% four times in five, though small ones can be far off."}, "notes": ["The gradients are for atoms at rest. Vzz is the tensor's principal value of largest size. A coupling is the size of eQVzz/h, for the isotope's tabulated quadrupole moment Q (Stone, IAEA, INDC(NDS)-0833, 2021).", "The remaining notes are on the crystal's structure and ground state.", "The gap in r²SCAN+rVV10 is typically 20 to 30% too narrow, by our tests."], "values": {"sites": {"Ga": {"Vzz_1e21_V_per_m2": -0.62, "asymmetry": 0.0, "Vzz_axis": "along c", "isotope": "69Ga", "quadrupole_coupling_size_MHz": 2.54, "highest_NQR_line_MHz": 1.27}, "Si": {"Vzz_1e21_V_per_m2": -3.59, "asymmetry": 0.0}, "Se": {"Vzz_1e21_V_per_m2": 18.4, "asymmetry": 0.25}}}, "structure": {"cell": {"a": 6.315, "c": 6.682}, "sites": [["Ga", "2c", "1/3", "2/3", 0], ["Si", "2e", 0, 0, 0.1688], ["Se", "6k", 0.3505, 0, 0.2493]], "relaxed_in": "r²SCAN+rVV10", "starting_structure": "a calculated one from the Alexandria database"}, "ground_state": {"method": "r²SCAN+rVV10", "program": "dft", "energy_above_hull_meV_per_atom": 58, "magnetic_order": "none"}, "notes_on_the_results": {"notes": ["By Löwdin's projections, Ga's p orbital along the axis of Vzz holds 0.59 electrons, and the two across it 0.57 each on average. These counts move charge from anions to cations, so they compare only between sites with like neighbours, and to about 0.03 electron. In our tests an imbalance of under 0.2 electron followed the gradient poorly."]}, "run_times": {"this_property": ["r²SCAN+rVV10 single point with electric field gradients (10 atoms, 192 k-points): 16 s on 4 vCPUs (AMD EPYC).", "r²SCAN+rVV10 single point (10 atoms, 192 k-points): 23 s on 4 vCPUs (AMD EPYC).", "Together these used 2.6 vCPU-minutes."]}}